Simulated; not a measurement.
{"formula": "La3NSe3", "space_group": "Pnma", "property": "spin–orbit splittings at the band edges", "method": {"name": "r²SCAN with spin–orbit coupling", "program": "dft", "known_error": "In our tests on 11 semiconductors with no atom heavier than tellurium, r²SCAN's split-off energies were typically 5% under the measured ones (in Carrier and Wei, arXiv:cond-mat/0403409), while its gaps are usually too narrow, and its spin splittings have had only one test against measurement (Sakano et al., arXiv:1205.3005)."}, "notes": ["The bands, and so the gap, were made self-consistent with spin–orbit coupling, with no atom moved.", "The crystal has an inversion, which with time reversal keeps every level twofold, so no band's spins are split.", "The remaining notes are on the crystal's structure and ground state.", "The gap in r²SCAN+rVV10 is typically 20 to 30% too narrow, by our tests."], "caution": "The crystal's structure or ground state is in some doubt; see the notes after the results.", "structure": {"cell": {"a": 12.778, "b": 4.253, "c": 13.566}, "sites": [["La", "4c", 0.0322, 0.25, 0.1553], ["La", "4c", 0.0866, 0.25, 0.6288], ["La", "4c", 0.2204, 0.25, 0.8686], ["N", "4c", 0.0531, 0.25, 0.7966], ["Se", "4c", 0.0808, 0.25, 0.3924], ["Se", "4c", 0.2676, 0.25, 0.2001], ["Se", "4c", 0.3621, 0.25, 0.5039]], "relaxed_in": "r²SCAN+rVV10", "starting_structure": "a guess, made by putting other elements into another crystal's structure, and relaxing or resizing it with learned potentials"}, "values": {"r²SCAN_gap_without_the_coupling_eV": 1.52, "r²SCAN_gap_with_the_coupling_eV": 1.48, "valence_top_at": "Γ", "conduction_bottom_at": "Γ", "valence_spin_splitting_meV": 0, "valence_spin_splitting_coefficient_α_eV_Å": 0, "conduction_spin_splitting_meV": 0, "conduction_spin_splitting_coefficient_α_eV_Å": 0}, "ground_state": {"method": "r²SCAN+rVV10", "program": "dft", "energy_above_hull_meV_per_atom": 0, "magnetic_order": "none"}, "notes_on_the_results": {"notes": ["Without the coupling, neither edge is a threefold level that lies clear of the other bands, so no split-off energy is given.", "The remaining notes are on the crystal's structure and ground state.", "Learned potentials relaxed some other structures of this formula and put them higher, and DFT didn't calculate them, so one may still be lower."]}, "run_times": {"this_property": ["r²SCAN single point (28 atoms, 12 k-points): 34 s on 4 vCPUs (Intel Xeon).", "r²SCAN single point (28 atoms, 48 k-points): 19 s on 16 vCPUs (AMD EPYC).", "r²SCAN single point with band energies (28 atoms, 12 k-points, bands at 45 k-points): 35 s on 16 vCPUs (AMD EPYC).", "r²SCAN single point with band energies (28 atoms, 12 k-points, bands at 4 k-points): 38 s on 4 vCPUs (AMD EPYC).", "r²SCAN+SOC single point with band energies (28 atoms, 12 k-points, with a search for the band edges over many further k-points): 85 s on 16 vCPUs (AMD EPYC).", "Together these used 42 vCPU-minutes."]}}